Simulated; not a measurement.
{"material": "amorphous SiO₂/largely crystalline HfO₂ with an oxide layer of 75% Ba and 25% Ga", "family": "dipole layers between amorphous silica and largely crystalline hafnia", "design": {"dopant": "Ba", "codopant": "Ga", "share": 25}, "added_cations_1e14_per_cm2": {"Ba": 5.44, "Ga": 1.81}, "method": "Learned potentials made this structure. NEP89 quenched the two films, and PET-MAD relaxed them, and then, with every mass set to 25 u, melted the middle of the stack at 5000 K, held it at 3200 K for 4.5 ps, cooled it to 1400 K in 9 ps and then to 100 K, and relaxed it. r²SCAN at 500 eV (PAW, Γ point, dipole correction) then relaxed it for up to 12 steps, towards 0.12 eV/Å. Atoms tagged 0 stayed where the potentials put them, and those tagged 2 moved as one body. The undoped stacks' and crystalline oxides' values were calculated beforehand in the DFT code, with the same PAW files. A threshold shift is the vacuum step of a blank, which is the same stack with a layer of HfO₂, less this stack's.", "check_against_measurements": "This method missed its check: for six elements, differences between mean shifts were 0.32 V off, where 0.25 was allowed and predicting no change gives 0.44. That supports a large change's direction, and not its size. The other quantities are unchecked. No measured shift was compared for Ba. No measured shift was compared for Ga.", "limits": "There is no silicon channel, gate metal or fixed charge, and the layer was put at the interface by hand. The potentials have no explicit long-range electrostatics. PET-MAD's energies favour large dipoles more than r²SCAN's do, so it probably exaggerates differences between layers. The slab's free faces can set its gap. The melt's height is fixed by an assumed volume for each oxide, which the added thickness mostly repeats.", "note": "This is one small glass. Its step scatters from glass to glass by 0.6 to 1.2 V, depending on the layer, so only the mean of many is a prediction. A state's shares are as the DFT code divides it among the atoms, and another division would give other shares.", "zero_of_the_shifts": "The blank only adds HfO₂ to HfO₂, which should shift nothing, yet its vacuum step lies 0.26 ± 0.05 V from that of the stack with no layer, for an unknown cause. So the zero of these shifts is unsure by about that much, and those from the blank were mostly more negative than the measured ones.", "threshold_shift_of_all_cells_V": {"mean": -0.986, "standard_error": 0.088, "cells": 128, "mean_from_the_stack_with_no_layer": -0.721}, "r2SCAN": {"vacuum_step_hafnia_less_silica_eV": -0.755, "slab_gap_eV": 4.234, "highest_filled_state_shares": {"Si": 0.04, "O": 0.95, "Hf": 0.0, "Ba": 0.01, "Ga": 0.0}, "lowest_empty_state_shares": {"Si": 0.05, "O": 0.6, "Hf": 0.15, "Ba": 0.13, "Ga": 0.07}, "threshold_shift_V": -0.641, "largest_force_left_eV_per_angstrom": 0.05, "dopants": {"Ba": {"effective_coordination_number": 5.68, "oxygen_bond_angstrom": 2.676, "share_of_its_oxygens_on_Si": 0.59, "share_of_its_oxygens_on_Hf": 0.48}, "Ga": {"effective_coordination_number": 3.95, "oxygen_bond_angstrom": 1.847, "share_of_its_oxygens_on_Si": 0.62, "share_of_its_oxygens_on_Hf": 0.38}}, "Si_O_Si_bridges": 41, "oxygens_on_one_Si": 14, "O_O_bonds": 0}, "structure_from_the_learned_potentials": {"cell_angstrom": [10.5, 10.5, 29.0], "elements": "Si O O Si O O O O O O O O O O Si O O O O Si O Si O Si O O O Si O O Si O Si Si O O O O O Si O O Si Si Si Si Si O O O O O O Si Si O O O Si Si Si Si O O O O O O Si Si O O O O Hf O O Hf Hf O O Hf O O O O O Hf Hf O O Hf Hf O O Hf O O O O O Hf O O O Hf Hf Hf O O Hf O O O Hf O O O O O O O O Hf O Hf Hf Hf Hf O O O O O O O O Hf Hf Hf Hf O O O O O O Ba O Ga Ba O Ga Ba O O O Ba Ba O Ba", "tags": "10011111001101001000000010101101100110010001010000011001001111001111100122122122222111111222112121112121222112121222112211221121211122121222111111111111111111111", "positions_angstrom": [[5.912, 5.855, 9.665], [6.033, 1.217, 6.192], [3.886, 8.082, 8.508], [4.403, 5.018, 15.758], [0.93, 1.214, 11.687], [1.34, 10.281, 14.618], [9.9, 0.53, 9.823], [7.006, 4.757, 10.275], [4.447, 2.524, 7.918], [1.002, 2.716, 5.155], [2.822, 2.015, 9.966], [7.653, 2.758, 11.743], [8.086, 0.843, 7.877], [1.663, 8.041, 9.773], [3.244, 1.565, 8.448], [6.092, 9.52, 7.724], [4.721, 3.502, 16.394], [9.304, 9.105, 7.926], [6.905, 5.936, 5.92], [1.547, 9.244, 5.758], [5.449, 5.414, 8.171], [9.769, 4.477, 8.387], [0.288, 3.91, 7.287], [2.596, 6.413, 5.882], [9.055, 0.467, 12.541], [10.462, 9.365, 5.479], [7.866, 9.616, 10.024], [6.982, 0.121, 6.894], [6.247, 3.059, 20.146], [4.749, 5.802, 10.752], [2.14, 1.703, 5.77], [9.376, 4.761, 11.629], [2.458, 9.338, 14.014], [4.805, 9.402, 8.695], [7.857, 9.764, 5.826], [9.019, 3.409, 9.375], [2.322, 8.675, 12.441], [8.753, 5.523, 7.697], [1.642, 5.239, 5.284], [2.022, 2.372, 11.394], [5.622, 3.816, 6.019], [9.032, 7.354, 5.863], [8.516, 5.862, 6.133], [6.75, 8.55, 10.501], [4.952, 2.414, 6.368], [10.186, 0.244, 11.404], [9.152, 8.893, 6.291], [4.192, 6.049, 5.862], [2.104, 0.169, 5.218], [2.278, 7.878, 5.177], [9.487, 4.816, 5.272], [10.493, 9.119, 11.555], [0.856, 6.537, 11.729], [5.515, 5.344, 6.535], [2.284, 7.912, 8.259], [5.322, 9.374, 10.236], [2.138, 6.531, 7.437], [2.01, 1.713, 7.406], [8.801, 10.288, 8.91], [1.244, 8.089, 11.337], [0.358, 5.137, 11.016], [8.274, 3.891, 10.765], [3.814, 0.082, 8.286], [1.738, 9.137, 7.362], [0.166, 5.386, 9.431], [6.955, 8.077, 11.985], [6.688, 7.274, 9.483], [3.927, 10.14, 14.005], [5.497, 10.098, 14.589], [0.465, 4.179, 5.697], [3.65, 2.209, 5.42], [2.854, 5.523, 15.966], [7.342, 10.071, 23.779], [2.094, 3.06, 23.796], [5.014, 10.085, 18.319], [2.094, 10.065, 23.784], [4.537, 6.557, 23.845], [10.262, 6.341, 18.185], [5.966, 3.06, 22.305], [9.781, 3.064, 23.842], [7.341, 3.068, 23.772], [0.721, 10.066, 22.312], [9.783, 6.567, 23.836], [0.966, 3.032, 20.224], [6.331, 0.814, 13.827], [8.799, 1.763, 17.722], [3.445, 3.014, 19.944], [4.895, 3.112, 18.508], [7.687, 4.789, 19.721], [2.094, 6.567, 23.795], [4.537, 3.055, 23.84], [0.723, 3.066, 22.321], [2.386, 4.86, 19.758], [1.077, 10.012, 20.1], [10.106, 4.815, 22.027], [2.295, 8.296, 19.67], [2.13, 8.313, 21.833], [6.194, 10.156, 20.131], [3.807, 1.326, 18.083], [6.338, 1.353, 18.141], [7.378, 8.314, 21.827], [7.591, 8.405, 19.77], [10.105, 8.316, 22.021], [8.761, 6.751, 19.511], [2.133, 4.818, 21.839], [8.636, 8.315, 23.409], [3.386, 1.308, 23.418], [7.685, 1.294, 19.676], [6.393, 4.773, 18.247], [7.38, 4.823, 21.823], [2.337, 1.244, 19.637], [4.537, 10.058, 23.843], [9.449, 6.99, 16.543], [9.783, 10.065, 23.835], [8.633, 1.315, 23.406], [7.377, 1.316, 21.821], [0.966, 6.567, 20.147], [6.301, 6.527, 20.192], [10.105, 1.318, 22.022], [4.85, 1.308, 22.021], [3.808, 8.229, 17.793], [1.044, 4.689, 18.208], [4.855, 4.811, 22.03], [3.386, 8.307, 23.418], [3.551, 9.956, 19.712], [5.084, 6.572, 18.51], [8.633, 4.815, 23.41], [7.386, 1.295, 16.246], [5.967, 10.061, 22.31], [8.803, 2.999, 20.025], [8.682, 10.02, 19.405], [7.992, 2.646, 14.84], [2.13, 1.32, 21.833], [4.854, 8.309, 22.027], [9.036, 4.633, 18.067], [7.343, 6.566, 23.789], [1.126, 1.606, 18.014], [0.724, 6.566, 22.318], [5.972, 6.561, 22.315], [3.389, 4.808, 23.423], [10.274, 3.039, 18.578], [6.31, 8.364, 18.253], [3.54, 6.711, 19.944], [8.376, 10.294, 15.744], [3.879, 4.887, 18.408], [2.989, 2.423, 12.65], [5.28, 6.226, 16.45], [7.657, 5.208, 15.908], [5.45, 0.166, 16.146], [2.707, 7.286, 16.536], [4.678, 7.204, 12.955], [4.89, 4.908, 14.211], [7.9, 1.702, 13.252], [2.836, 1.913, 15.344], [1.348, 7.721, 17.811], [6.126, 8.657, 14.497], [1.336, 3.866, 11.233], [5.097, 3.552, 12.038], [8.624, 8.607, 13.845], [2.697, 8.002, 14.881], [10.358, 9.957, 17.221]]}, "structure_after_r2SCAN": {"cell_angstrom": [10.5, 10.5, 29.0], "elements": "Si O O Si O O O O O O O O O O Si O O O O Si O Si O Si O O O Si O O Si O Si Si O O O O O Si O O Si Si Si Si Si O O O O O O Si Si O O O Si Si Si Si O O O O O O Si Si O O O O Hf O O Hf Hf O O Hf O O O O O Hf Hf O O Hf Hf O O Hf O O O O O Hf O O O Hf Hf Hf O O Hf O O O Hf O O O O O O O O Hf O Hf Hf Hf Hf O O O O O O O O Hf Hf Hf Hf O O O O O O Ba O Ga Ba O Ga Ba O O O Ba Ba O Ba", "tags": "10011111001101001000000010101101100110010001010000011001001111001111100122122122222111111222112121112121222112121222112211221121211122121222111111111111111111111", "positions_angstrom": [[5.962, 5.892, 9.619], [6.033, 1.217, 6.192], [3.886, 8.082, 8.508], [4.691, 4.803, 15.353], [0.976, 1.145, 11.65], [1.423, 10.208, 14.421], [9.97, 0.499, 9.762], [7.083, 4.822, 10.21], [4.447, 2.524, 7.918], [1.002, 2.716, 5.155], [2.852, 2.013, 9.965], [7.655, 2.706, 11.578], [8.086, 0.843, 7.877], [1.619, 7.97, 9.72], [3.244, 1.565, 8.448], [6.092, 9.52, 7.724], [4.99, 3.304, 16.009], [9.304, 9.105, 7.926], [6.905, 5.936, 5.92], [1.547, 9.244, 5.758], [5.449, 5.414, 8.171], [9.769, 4.477, 8.387], [0.288, 3.91, 7.287], [2.596, 6.413, 5.882], [9.084, 0.374, 12.424], [10.462, 9.365, 5.479], [7.877, 9.645, 10.018], [6.982, 0.121, 6.894], [6.509, 2.892, 19.743], [4.783, 5.789, 10.672], [2.14, 1.703, 5.77], [9.387, 4.714, 11.61], [2.553, 9.288, 13.812], [4.805, 9.402, 8.695], [7.857, 9.764, 5.826], [9.034, 3.379, 9.329], [2.404, 8.655, 12.249], [8.753, 5.523, 7.697], [1.642, 5.239, 5.284], [2.021, 2.34, 11.386], [5.622, 3.816, 6.019], [9.032, 7.354, 5.863], [8.516, 5.862, 6.133], [6.788, 8.524, 10.426], [4.952, 2.414, 6.368], [10.241, 0.176, 11.337], [9.152, 8.893, 6.291], [4.192, 6.049, 5.862], [2.104, 0.169, 5.218], [2.278, 7.878, 5.177], [9.487, 4.816, 5.272], [10.514, 9.052, 11.484], [0.866, 6.493, 11.722], [5.515, 5.344, 6.535], [2.284, 7.912, 8.259], [5.352, 9.363, 10.228], [2.138, 6.531, 7.437], [2.01, 1.713, 7.406], [8.816, 10.294, 8.898], [1.26, 8.028, 11.278], [0.367, 5.101, 11.005], [8.292, 3.888, 10.699], [3.814, 0.082, 8.286], [1.738, 9.137, 7.362], [0.165, 5.373, 9.429], [7.05, 7.888, 11.83], [6.697, 7.313, 9.333], [4.004, 10.094, 13.789], [5.581, 10.029, 14.321], [0.465, 4.179, 5.697], [3.65, 2.209, 5.42], [3.137, 5.34, 15.458], [7.605, 9.875, 23.359], [2.357, 2.864, 23.377], [5.256, 9.887, 17.947], [2.357, 9.869, 23.364], [4.8, 6.361, 23.426], [10.497, 6.148, 17.777], [6.229, 2.864, 21.885], [10.044, 2.868, 23.423], [7.604, 2.872, 23.353], [0.984, 9.87, 21.893], [10.046, 6.371, 23.416], [1.223, 2.839, 19.799], [6.379, 0.777, 13.593], [9.017, 1.584, 17.37], [3.698, 2.845, 19.552], [5.141, 2.93, 18.132], [7.933, 4.604, 19.311], [2.357, 6.371, 23.375], [4.8, 2.859, 23.42], [0.986, 2.871, 21.902], [2.624, 4.672, 19.338], [1.323, 9.823, 19.669], [10.37, 4.619, 21.607], [2.547, 8.099, 19.266], [2.393, 8.117, 21.413], [6.454, 9.948, 19.731], [4.03, 1.152, 17.718], [6.555, 1.183, 17.816], [7.641, 8.119, 21.408], [7.832, 8.221, 19.357], [10.368, 8.12, 21.601], [9.003, 6.575, 19.087], [2.396, 4.622, 21.42], [8.899, 8.12, 22.99], [3.649, 1.112, 22.998], [7.953, 1.109, 19.295], [6.632, 4.59, 17.844], [7.643, 4.627, 21.404], [2.574, 1.058, 19.229], [4.8, 9.862, 23.423], [9.685, 6.84, 16.15], [10.046, 9.87, 23.416], [8.896, 1.119, 22.987], [7.64, 1.12, 21.401], [1.206, 6.357, 19.728], [6.556, 6.336, 19.777], [10.368, 1.122, 21.603], [5.113, 1.112, 21.602], [4.039, 8.017, 17.416], [1.291, 4.49, 17.765], [5.118, 4.616, 21.61], [3.649, 8.111, 22.999], [3.793, 9.76, 19.317], [5.326, 6.382, 18.115], [8.896, 4.619, 22.99], [7.555, 1.143, 15.947], [6.23, 9.865, 21.89], [9.067, 2.824, 19.644], [8.931, 9.831, 19.011], [8.198, 2.527, 14.614], [2.393, 1.124, 21.413], [5.117, 8.113, 21.608], [9.276, 4.447, 17.659], [7.606, 6.37, 23.369], [1.36, 1.432, 17.589], [0.987, 6.37, 21.898], [6.235, 6.366, 21.896], [3.652, 4.612, 23.003], [10.506, 2.855, 18.179], [6.547, 8.17, 17.842], [3.791, 6.512, 19.549], [8.507, 10.126, 15.45], [4.098, 4.707, 17.971], [2.999, 2.421, 12.622], [5.526, 6.039, 16.045], [7.898, 5.024, 15.491], [5.613, 0.022, 15.885], [2.938, 7.05, 16.183], [4.727, 7.068, 12.854], [5.245, 4.699, 13.83], [7.94, 1.628, 13.041], [2.872, 1.857, 15.214], [1.584, 7.51, 17.43], [6.205, 8.594, 14.211], [1.328, 3.822, 11.206], [5.079, 3.373, 11.66], [8.714, 8.396, 13.673], [2.781, 7.924, 14.626], [10.578, 9.76, 16.837]]}, "run_times": ["melt and quench of 2 cells with the learned potential PET-MAD, 64 runs (161 atoms): 2,061 to 5,702 s each on 4 vCPUs (AMD EPYC, Intel Xeon).", "r²SCAN relaxation, 128 runs (161 atoms): 118 to 1,322 s each on 16 vCPUs (AMD EPYC, Intel Xeon).", "HSE06 single point, 4 runs (161 atoms): 533 to 965 s each on 16 vCPUs (AMD EPYC, Intel Xeon)."]}